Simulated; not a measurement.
{"formula": "NaFe2Br8", "space_group": "P-1", "property": "magnetic ground state among collinear orders", "method": {"name": "r²SCAN+U+rVV10 (U = 2.5 eV on Fe)", "program": "dft", "known_error": "On oxides and halides with a U in our tests, it told rightly whether a magnet has a net moment or is an antiferromagnet in 158 of 184, missed measured ordered moments by 0.3 μB on average, and gave an order to 10 of 11 that really have none. Its competing phases and elements may have used any of our builds. Put on one zero, their energies agreed within 0.13 meV per atom in nine of ten, but about one magnetic run in fifty ended in another state."}, "notes": ["The moments are spins alone, and a site's is that within a sphere whose radius is about 0.4 of its atom's shortest bond.", "A label such as Br4 counts that element's sites, in the structure's order.", "In our tests on five chlorides and bromides, the gap in r²SCAN with a U was up to 1.5 eV too narrow."], "caution": "Some of these results are doubtful; see the notes after them.", "structure": {"cell": {"a": 6.597, "b": 6.627, "c": 8.185, "alpha": 91.63, "beta": 96.61, "gamma": 100.98}, "sites": [["Na", "1a", 0, 0, 0], ["Fe", "2i", 0.3473, 0.8247, 0.7269], ["Br", "2i", 0.1654, 0.6629, 0.472], ["Br", "2i", 0.2252, 0.6545, 0.9519], ["Br", "2i", 0.2844, 0.1582, 0.7519], ["Br", "2i", 0.3002, 0.1736, 0.2862]], "relaxed_in": "r²SCAN+U+rVV10 (U = 2.5 eV on Fe)", "starting_structure": "a calculated one from the Alexandria database"}, "values": {"magnetic_order": "antiferromagnetic", "kind_of_order_is_decided_in_this_method": true, "net_moment_μB_per_formula_unit": 0.0, "site_moments_μB": {"Fe": [3.84, -3.84], "Br4": [0.11, -0.11], "Br1": [0.17, -0.17], "Br2": [0.14, -0.14], "Br3": [0.14, -0.14]}, "list_of_orders": [{"order": "the ground state's order (spins opposed in none of the Fe–Fe pairs at 4.87 Å, all at 5.00 Å, all at 6.36 Å and half at 6.40 Å)", "energy_meV_per_magnetic_atom": -11.4}, {"order": "spins opposed in none of the Fe–Fe pairs at 4.87 Å, none at 5.00 Å, all at 6.36 Å and half at 6.40 Å", "energy_meV_per_magnetic_atom": -6.6}, {"order": "spins opposed in all of the Fe–Fe pairs at 4.87 Å, none at 5.00 Å, none at 6.36 Å and half at 6.40 Å", "energy_meV_per_magnetic_atom": -2.4}, {"order": "parallel spins", "energy_meV_per_magnetic_atom": 0}]}, "ground_state": {"method": "r²SCAN+U+rVV10", "program": "dft", "energy_above_hull_meV_per_atom": 88}, "notes_on_the_results": {"notes": ["By their coarse meshes of k-points, the list's energies can be several meV off.", "The crystal's relaxation began in space group C2/m with 11 atoms in the primitive cell, and didn't keep that symmetry.", "Spins are parallel out to 4.87 Å, and opposed in all of the Fe–Fe pairs at 5.00 Å and in all at 6.36 Å. The spins form (1 −1 1) layers 2.1 Å apart, two up and two down.", "This is the lowest state found from 37 collinear starts. The list's distances and energies, per Fe, are from rougher runs with fewer k-points, on one structure close to the final one. With the two compared states relaxed and with the full k-points, this state lies 11.0 meV per Fe below parallel spins. The list leaves out further states.", "Parallel spins end 67 meV per Fe lower from a later start than from their first one, which may come from another structure, other moments or another filling of the orbitals."]}}